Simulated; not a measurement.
{"film": "hydrogenated amorphous silicon carbonitride (SiCN:H) with 39% H", "guest": "La", "method": "Plane-wave PAW DFT in our DFT code, at Γ, in fixed periodic cells with one added atom of the guest. Many starts were proposed by a learned potential, and r²SCAN found every structure here, with a cutoff of 330 eV, coarse grids and a held total spin. Energies are single points at those structures, with a free spin and the program's search for lower electronic states, in r²SCAN, r²SCAN+rVV10 and PBEsol at 570 eV, and in HSE06 and DD-PBE0 at 510 eV. (The cutoffs are smooth, and the program's warnings quote their upper ends, 10% higher.) Another method may prefer another site, spin or path than r²SCAN's. DD-PBE0 is PBE0 with 1/ε∞ of exact exchange, here 0.3. A full shell with a wide gap was tested for a magnetic state only in r²SCAN. There is no spin–orbit coupling, and no thermal or zero-point term. A cell's highest filled and lowest empty Kohn–Sham levels are given where they lie at the guest, shifted for its images, which can put them outside the gap.", "cells": "The film is modelled by 5 periodic cells, with no surface, which were chosen from 12 for a low energy and a wide gap. Each was built from chosen groups, with no dangling bond, by Wooten, Winer and Weaire's bond switching on our own rough springs, at a chosen 1.9 g/cm³, so its chemistry is assumed, and a deposited film has more defects. The learned potential PET-MAD-S 1.6 then relaxed each, with or without a brief anneal, and kept whichever of 50 or more local disturbances lowered it, and r²SCAN+rVV10 relaxed it to zero stress. This record uses 4 of them.", "check_against_measurements": "We found no measured energy of solution or charge level to check these against. Ten ions' bonds in silica, two silicate glasses and As₂Se₃ were a mean of 3.7% from those in X-ray absorption, and mostly too long, which missed our mark of 3%. The measured ions have compensating charges nearby, which these lack, and six are in a glass of another composition.", "known_errors": "Cells scatter by a median 0.14 eV, and in 10 trials another seed's first search moved the stablest energy by a mean of 0.15 eV (each about 6% of a typical one), and at worst by 0.65 eV. In cells four times as large, 9 energies at charge +1 moved by a mean of 0.02 eV (about 1%), 16 at +2 by 0.10 eV (2%), and 10 at higher charges by 0.25 eV (5%), and at worst by 0.53 eV. About a tenth of charged sites have a potential that is centred away from the guest, and can be further off. VASP's r²SCAN, at the same structures, differed from 21 energies of solution by a mean of 0.04 eV (1.5%). A search twice as hard found a site over 0.1 eV lower for 16 of 81 charges, and ended that much higher for 3. Real films have rarer and deeper sites, and other defects, than a few small cells do, and their density may differ.", "film_alone": {"atoms_in_a_cell": {"Si": 36, "N": 22, "C": 28, "H": 54}, "density_g_per_cm3": 1.89, "r²SCAN_permittivity_at_Γ_as_a_median_of_three_cells": {"static": 4.92, "optical": 3.31}, "gap_at_Γ_eV": {"r²SCAN": 4.04, "r²SCAN+rVV10": 3.95, "PBEsol": 3.52, "HSE06": 4.76, "DD-PBE0": 5.89}}, "definitions": "An energy of solution is that of moving one atom from its own crystal (fcc La, relaxed in each semilocal method on a dense mesh), or from the vacuum, to the lowest site found in a cell. Any electrons go to or from the middle of that method's gap. A real contact sets another Fermi level, and each eV higher adds the charge × 1 eV, so a negative energy needn't mean that the metal dissolves. A charge is the whole cell's, and needn't be the guest's oxidation state. Its images are corrected by Kumagai and Oba's scheme. Charges from 0 to +3 were tried. A learned potential relaxed over 100 starts in a cell, in its voids and its bonds, and at each charge r²SCAN relaxed the lowest few and some others. The guest replaces no atom, so a slow reaction with the film could end lower. A charge has values only if r²SCAN leaves no loose electron, hole or spin in the film in at least half of the cells, though the film's own bonds may take up or give a pair of electrons. A level under 0 or over the gap lies in a band. Two of the film's atoms count as bonded up to 0.33 Å over their covalent radii's sum, unless both are Si, Ge, B or P and they share two or more N, O or C neighbours. A bond is listed as broken or made only if their distance also changes by over 0.5 Å, and a metal's contacts with metals, Si or Ge aren't listed.", "stablest_charge_at_mid-gap": {"r²SCAN": "+1", "r²SCAN+rVV10": "+1", "PBEsol": "+1", "HSE06": "+1", "DD-PBE0": "+1"}, "its_mean_energy_of_solution_eV": {"from_its_crystal": {"r²SCAN": -1.07, "r²SCAN+rVV10": -1.27, "PBEsol": -0.71}, "from_the_free_atom": {"r²SCAN": -5.0, "r²SCAN+rVV10": -5.48, "PBEsol": -5.46, "HSE06": -4.86, "DD-PBE0": -4.92}}, "references'_moments_μB": {"the_free_atom": {"r²SCAN": 3.0, "r²SCAN+rVV10": 3.0, "PBEsol": 1.0, "HSE06": 1.0, "DD-PBE0": 1.0}}, "mean_charge_levels_over_the_valence_edge_eV": {"r²SCAN": {"+3/+1": 0.38, "+1/0": 2.7}, "r²SCAN+rVV10": {"+3/+1": 0.39, "+1/0": 2.66}, "PBEsol": {"+3/+1": 0.36, "+1/0": 2.52}, "HSE06": {"+3/+1": 0.96, "+1/0": 3.3}, "DD-PBE0": {"+3/+1": 1.55, "+1/0": 3.92}}, "methods_agree_on": {"the_stablest_charge": true, "the_sign_from_its_crystal": true, "the_sign_from_the_free_atom": true}, "by_charge": {"0": {"mean_from_its_crystal_eV": {"r²SCAN": -0.39, "r²SCAN+rVV10": -0.59, "PBEsol": 0.04}, "mean_from_the_free_atom_eV": {"r²SCAN": -4.32, "r²SCAN+rVV10": -4.8, "PBEsol": -4.7, "HSE06": -3.93, "DD-PBE0": -3.94}, "r²SCAN_lowest_sites": {"cell 1": {"from_its_crystal_eV": -0.28, "film's_bonds_changed": {"broken": {"Si–N": 1, "Si–H": 1, "N–H": 1}, "made": {"Si–H": 2}}, "neighbours_Å": "N 2.33, N 2.38, H 2.57, H 2.79, H 2.79, N 2.80, H 2.92", "guest's_Bader_charge_e": 1.6, "cell's_moment_μB": 1.0, "guest's_Hirshfeld_moment_μB": 0.58, "highest_filled_level": {"over_the_film's_valence_edge_eV": 3.05, "share_on_the_guest": 0.4}, "atoms_within_3.6_Å_of_the_guest_xyz": "N 0.47 -0.20 -2.27; N 1.63 -1.72 0.12; H 0.33 2.14 1.37; H -2.09 1.79 -0.44; H 0.68 -1.33 2.36; N -1.53 -2.34 -0.20; H -2.19 -0.58 1.83; H 1.41 2.64 -1.14; H -2.12 -2.33 0.63; Si 1.41 -2.43 1.63; C -1.85 2.85 -0.18; Si -0.94 3.00 1.44; Si 1.60 0.90 -2.96; H -1.14 3.20 -0.93; H -2.25 0.43 -2.74"}, "cell 2": {"from_its_crystal_eV": -0.53, "film's_bonds_changed": {"broken": {"Si–N": 1, "Si–C": 1, "N–H": 1, "C–H": 1}, "made": {"Si–H": 1, "Si–N": 1, "C–H": 1}}, "neighbours_Å": "H 2.31, N 2.40, N 2.45, H 2.62, N 2.91, H 2.95, C 3.05, N 3.16", "guest's_Bader_charge_e": 1.71, "cell's_moment_μB": 1.0, "guest's_Hirshfeld_moment_μB": 0.45, "highest_filled_level": {"over_the_film's_valence_edge_eV": 2.83, "share_on_the_guest": 0.34}, "atoms_within_3.6_Å_of_the_guest_xyz": "H 1.72 -1.42 0.63; N -1.83 -1.32 -0.81; N 1.24 -0.08 -2.11; H -0.26 1.71 1.97; N -0.02 -1.21 2.65; N 0.63 1.54 2.42; H 0.51 -2.42 -1.61; Si 1.00 -2.28 1.67; C -2.39 0.19 1.89; N -1.41 0.71 -2.74; H 2.30 2.27 0.24; Si -2.61 -0.34 -1.93; H -2.67 2.12 -0.04; Si 0.15 0.05 -3.44; Si -1.78 -1.41 2.65"}, "cell 3": {"from_its_crystal_eV": 0.33, "film's_bonds_changed": {"broken": {"N–H": 1}}, "neighbours_Å": "H 2.17, N 2.33, H 2.70, N 2.85, H 2.97", "guest's_Bader_charge_e": 1.53, "cell's_moment_μB": 1.0, "guest's_Hirshfeld_moment_μB": 0.6, "atoms_within_3.6_Å_of_the_guest_xyz": "H -1.12 1.70 0.74; N -0.20 -0.62 2.23; H -0.27 -2.59 0.73; N 2.52 -0.99 -0.91; H 0.73 2.84 -0.48; H -0.11 2.29 -1.95; H 2.33 1.59 1.10; H -2.88 0.09 1.22; Si -0.26 -2.31 2.22; H -0.23 -2.27 -2.41; H 2.77 -0.43 1.91; C 0.22 3.16 -1.37; Si 2.60 -0.05 -2.36; N 2.63 1.52 -1.80; H -3.01 -0.92 -1.63; H 0.48 2.38 2.65"}, "cell 4": {"from_its_crystal_eV": -1.07, "film's_bonds_changed": {"broken": {"Si–C": 1, "C–H": 1}, "made": {"Si–H": 1}}, "neighbours_Å": "H 2.50, C 2.53, C 2.63, N 2.85, H 2.90", "guest's_Bader_charge_e": 1.51, "cell's_moment_μB": 1.0, "guest's_Hirshfeld_moment_μB": 0.56, "highest_filled_level": {"over_the_film's_valence_edge_eV": 2.43, "share_on_the_guest": 0.37}, "lowest_empty_level": {"over_the_film's_valence_edge_eV": 3.41, "share_on_the_guest": 0.66}, "atoms_within_3.6_Å_of_the_guest_xyz": "H 0.53 -0.16 -2.44; C -1.57 0.97 1.74; C 2.56 0.49 0.36; C 1.25 0.71 -2.41; N -0.41 2.66 -0.94; H 0.86 0.49 2.72; H -2.08 -2.18 0.19; Si -0.05 1.67 2.60; H 1.09 -2.88 -0.79; H -1.41 2.65 -1.14; Si 2.88 0.31 -1.47; Si 2.44 2.33 0.65; Si 0.37 2.37 -2.50; C 0.97 3.02 1.64; H -2.89 2.09 -0.39"}}}, "+1": {"mean_from_its_crystal_eV": {"r²SCAN": -1.07, "r²SCAN+rVV10": -1.27, "PBEsol": -0.71}, "mean_from_the_free_atom_eV": {"r²SCAN": -5.0, "r²SCAN+rVV10": -5.48, "PBEsol": -5.46, "HSE06": -4.86, "DD-PBE0": -4.92}, "r²SCAN_lowest_sites": {"cell 1": {"from_its_crystal_eV": -1.03, "charge_correction_in_that_eV": 0.36, "film's_bonds_changed": {"broken": {"Si–N": 1, "Si–H": 1, "N–H": 1}, "made": {"Si–H": 2}}, "neighbours_Å": "N 2.24, N 2.25, H 2.64, N 2.70, H 2.86, H 2.92", "guest's_Bader_charge_e": 2.02, "cell's_moment_μB": 0, "lowest_empty_level": {"over_the_film's_valence_edge_eV": 2.51, "share_on_the_guest": 0.66}, "atoms_within_3.6_Å_of_the_guest_xyz": "N 0.33 -0.06 -2.21; N 1.56 -1.61 0.18; H 0.15 2.25 1.37; N -1.62 -2.15 -0.17; H 0.72 -1.24 2.48; H -2.20 -0.38 1.88; H -2.43 1.85 -0.11; H -2.21 -2.15 0.66; Si 1.37 -2.36 1.71; H 1.30 2.81 -1.08; Si 1.47 1.05 -2.91; H -1.40 3.00 -0.96; Si 1.97 -2.66 -1.10; C -2.06 2.89 -0.10; Si -0.64 -0.85 -3.43"}, "cell 2": {"from_its_crystal_eV": -1.42, "charge_correction_in_that_eV": 0.39, "film's_bonds_changed": {"broken": {"Si–N": 1, "Si–C": 1, "N–H": 1, "C–H": 1}, "made": {"Si–H": 1, "Si–N": 1, "C–H": 1}}, "neighbours_Å": "N 2.35, H 2.38, N 2.38, H 2.63, N 2.96, N 3.01, C 3.06", "guest's_Bader_charge_e": 2.05, "cell's_moment_μB": 0, "highest_filled_level": {"over_the_film's_valence_edge_eV": -0.45, "share_on_the_guest": 0.04}, "lowest_empty_level": {"over_the_film's_valence_edge_eV": 2.75, "share_on_the_guest": 0.58}, "atoms_within_3.6_Å_of_the_guest_xyz": "N -1.73 -1.44 -0.68; H 1.59 -1.65 0.65; N 1.27 -0.21 -2.00; H -0.29 1.56 2.09; N 0.65 1.36 2.44; N 0.01 -1.39 2.62; N -1.35 0.55 -2.63; C -2.36 0.00 1.96; H 0.49 -2.60 -1.57; H 2.34 2.10 0.30; Si -2.55 -0.51 -1.85; Si 1.09 -2.50 1.81; H -2.66 1.92 0.02; Si 0.20 -0.12 -3.37; H -0.46 3.36 0.43"}, "cell 3": {"from_its_crystal_eV": -0.54, "charge_correction_in_that_eV": 0.4, "film's_bonds_changed": {"broken": {"N–H": 1}}, "neighbours_Å": "H 2.08, N 2.33, N 2.56, H 2.72, H 2.74, H 2.88, H 2.92, N 3.09", "guest's_Bader_charge_e": 2.02, "cell's_moment_μB": 0, "lowest_empty_level": {"over_the_film's_valence_edge_eV": 2.64, "share_on_the_guest": 0.85}, "atoms_within_3.6_Å_of_the_guest_xyz": "H -1.72 -0.37 -1.09; N -0.57 -0.65 2.16; N 2.10 -1.12 -0.93; H -0.58 -2.58 0.64; H 2.00 1.45 1.19; H 0.33 2.83 -0.43; H -0.57 2.18 -1.86; N 2.15 1.38 -1.75; H 2.41 -0.54 1.93; Si -0.65 -2.35 2.15; Si 2.19 -0.17 -2.40; C -0.23 3.08 -1.33; H -3.27 -0.23 1.06; H -0.65 -2.39 -2.44; C 2.53 2.34 0.82; H 0.07 2.37 2.67"}, "cell 4": {"from_its_crystal_eV": -1.27, "charge_correction_in_that_eV": 0.44, "film's_bonds_changed": {"broken": {"Si–C": 1, "C–H": 1}, "made": {"Si–H": 1}}, "neighbours_Å": "C 2.47, C 2.52, H 2.63, H 2.65, N 2.77", "guest's_Bader_charge_e": 1.93, "cell's_moment_μB": 0, "lowest_empty_level": {"over_the_film's_valence_edge_eV": 1.97, "share_on_the_guest": 0.64}, "atoms_within_3.6_Å_of_the_guest_xyz": "C -1.60 0.91 1.64; C 2.48 0.41 0.27; H 0.44 -0.25 -2.59; H 0.81 0.41 2.50; N -0.46 2.54 -1.01; C 1.15 0.60 -2.51; Si -0.10 1.62 2.54; H -2.11 -2.24 0.10; H -1.46 2.52 -1.19; Si 2.81 0.21 -1.57; H 1.05 -2.99 -0.94; Si 2.40 2.27 0.55; C 0.91 2.94 1.55; Si 0.28 2.28 -2.60; H -2.94 2.01 -0.49"}}}, "+2": {"mean_from_its_crystal_eV": {"r²SCAN": 1.15, "r²SCAN+rVV10": 0.89, "PBEsol": 1.23}, "mean_from_the_free_atom_eV": {"r²SCAN": -2.78, "r²SCAN+rVV10": -3.33, "PBEsol": -3.52, "HSE06": -2.83, "DD-PBE0": -2.91}, "r²SCAN_lowest_sites": {"cell 1": {"from_its_crystal_eV": 1.39, "charge_correction_in_that_eV": 1.35, "film's_bonds_changed": "none", "neighbours_Å": "H 2.48, N 2.66, H 2.67, N 2.69, H 2.73, N 2.77, N 2.78, Si 2.91, N 2.94", "guest's_Bader_charge_e": 1.74, "cell's_moment_μB": 1.0, "guest's_Hirshfeld_moment_μB": 0.45, "highest_filled_level": {"over_the_film's_valence_edge_eV": 0.61, "share_on_the_guest": 0.36}, "lowest_empty_level": {"over_the_film's_valence_edge_eV": 1.75, "share_on_the_guest": 0.34}, "atoms_within_3.6_Å_of_the_guest_xyz": "H -0.47 -0.90 2.26; N 2.65 0.18 0.12; H -0.91 1.46 2.04; N -2.06 -1.72 -0.21; H 0.45 -2.36 -1.30; N -1.44 2.35 -0.25; N 1.46 0.38 -2.33; Si -1.95 -1.12 -1.85; C -0.17 -2.01 -2.13; N 1.36 -2.27 1.28; H -1.67 -2.66 -0.15; H 2.92 0.93 0.76; H 1.02 1.21 -2.75; Si -2.15 1.94 1.30; C -1.42 -1.36 2.53; H 1.54 2.78 -0.49; H 1.28 -2.93 0.51; Si 2.81 -1.26 1.20; H -0.87 3.19 -0.13; Si -2.82 -1.30 1.27; Si 2.88 0.95 -1.50; H -0.78 2.05 -2.66; Si 0.76 -0.92 -3.28; Si -2.04 2.22 -1.90; C -3.00 0.56 -1.87"}, "cell 2": {"from_its_crystal_eV": 0.86, "charge_correction_in_that_eV": 1.31, "film's_bonds_changed": {"broken": {"Si–N": 1, "Si–C": 1, "N–H": 1, "C–H": 1}, "made": {"Si–H": 1, "Si–N": 1, "C–H": 1}}, "neighbours_Å": "N 2.29, H 2.35, N 2.38, H 2.67, N 2.93, N 3.06, C 3.41", "guest's_Bader_charge_e": 2.06, "cell's_moment_μB": 1.0, "guest's_Hirshfeld_moment_μB": 0.03, "lowest_empty_level": {"over_the_film's_valence_edge_eV": -0.22, "share_on_the_guest": 0.03}, "atoms_within_3.6_Å_of_the_guest_xyz": "N 1.17 -0.34 -1.93; H 1.43 -1.73 0.71; N -1.87 -1.41 -0.43; H -0.42 1.50 2.17; N 0.50 1.26 2.52; N -1.45 0.46 -2.50; H 2.20 2.02 0.41; N -0.18 -1.47 2.68; H 0.12 -2.71 -1.51; Si -2.66 -0.57 -1.71; Si 0.08 -0.22 -3.29; Si 0.91 -2.58 1.86; H -0.59 3.22 0.54; H -2.79 1.80 0.10; C -2.62 -0.16 2.17; H -0.22 3.04 -1.68"}, "cell 3": {"from_its_crystal_eV": 1.58, "charge_correction_in_that_eV": 1.25, "film's_bonds_changed": {"broken": {"Si–H": 1, "N–H": 1}, "made": {"Si–N": 1, "H–H": 1}}, "neighbours_Å": "N 2.33, H 2.36, H 2.39, H 2.43, H 2.68, N 2.70, H 2.75, H 2.76", "guest's_Bader_charge_e": 1.67, "cell's_moment_μB": 1.0, "guest's_Hirshfeld_moment_μB": 0.54, "highest_filled_level": {"over_the_film's_valence_edge_eV": 1.18, "share_on_the_guest": 0.36}, "lowest_empty_level": {"over_the_film's_valence_edge_eV": 2.35, "share_on_the_guest": 0.26}, "atoms_within_3.6_Å_of_the_guest_xyz": "N -0.86 2.00 -0.83; H -1.83 -1.46 0.34; H -2.18 0.47 0.87; H -1.43 -1.65 1.00; H 1.57 1.82 -0.30; H -0.01 -2.68 -0.07; N 0.17 -0.33 -2.68; H 0.31 1.20 2.45; H 1.69 -1.00 1.94; C 0.37 -2.81 -1.09; Si 0.56 2.93 -0.62; H -0.63 -0.22 3.05; H 1.17 -0.33 -2.89; C -0.60 0.88 2.97; H 1.45 -2.60 -1.07; Si -0.48 -1.97 -2.57; Si -2.21 1.42 2.02"}, "cell 4": {"from_its_crystal_eV": 0.77, "charge_correction_in_that_eV": 1.37, "film's_bonds_changed": "none", "neighbours_Å": "H 2.37, N 2.55, N 2.72, N 2.78, H 2.79, N 2.81, H 2.84, N 2.85", "guest's_Bader_charge_e": 1.67, "cell's_moment_μB": 1.0, "guest's_Hirshfeld_moment_μB": 0.58, "highest_filled_level": {"over_the_film's_valence_edge_eV": 0.85, "share_on_the_guest": 0.46}, "lowest_empty_level": {"over_the_film's_valence_edge_eV": 1.91, "share_on_the_guest": 0.6}, "atoms_within_3.6_Å_of_the_guest_xyz": "H 0.07 1.60 1.75; N -2.42 -0.68 -0.42; N -0.63 1.75 -1.98; N -0.97 -2.52 0.66; H 1.93 -2.00 0.04; N 0.09 -0.77 2.70; H 1.73 -1.45 1.72; N -2.19 1.81 0.22; Si -0.73 0.77 2.78; Si -3.05 0.41 0.76; H 0.11 2.44 -2.09; H -1.92 2.44 0.97; C 2.34 -2.05 1.05; H -0.42 -3.26 0.23; Si -0.55 -2.41 2.37; H 0.93 -0.77 3.28; Si -2.57 -2.42 -0.09; H 3.28 0.98 0.89; Si -2.14 2.50 -1.35; H 2.39 -1.90 -1.82; H -1.43 -1.61 -2.85; C -2.55 0.39 2.50"}}}, "+3": {"mean_from_its_crystal_eV": {"r²SCAN": 2.21, "r²SCAN+rVV10": 1.91, "PBEsol": 2.08}, "mean_from_the_free_atom_eV": {"r²SCAN": -1.72, "r²SCAN+rVV10": -2.3, "PBEsol": -2.67, "HSE06": -2.01, "DD-PBE0": -2.13}, "r²SCAN_lowest_sites": {"cell 1": {"from_its_crystal_eV": 2.72, "charge_correction_in_that_eV": 2.87, "film's_bonds_changed": "none", "neighbours_Å": "H 2.57, H 2.57, N 2.60, H 2.68, N 2.69, N 2.71, N 2.72, N 2.89", "guest's_Bader_charge_e": 2.07, "cell's_moment_μB": 0, "lowest_empty_level": {"over_the_film's_valence_edge_eV": 0.23, "share_on_the_guest": 0.81}, "atoms_within_3.6_Å_of_the_guest_xyz": "H -0.52 -0.94 2.34; H 0.30 -2.26 -1.18; N 2.58 0.24 0.23; H -0.88 1.40 2.11; N 1.44 0.43 -2.23; N -2.08 -1.74 -0.11; N -1.41 2.32 -0.14; C -0.27 -1.88 -2.04; N 1.31 -2.18 1.37; Si -2.10 -1.22 -1.78; H 1.03 1.27 -2.66; H 2.83 0.99 0.87; H -1.68 -2.67 -0.03; H 1.25 -2.85 0.60; Si -2.14 1.92 1.43; H -0.82 3.14 -0.01; H 1.52 2.84 -0.42; Si 2.79 -1.21 1.30; C -1.46 -1.39 2.64; Si 2.87 1.01 -1.40; H -0.75 2.07 -2.54; Si 0.73 -0.85 -3.21; Si -2.86 -1.32 1.39; C -2.94 0.53 -1.76; Si -2.03 2.23 -1.80"}, "cell 2": {"from_its_crystal_eV": 1.85, "charge_correction_in_that_eV": 2.82, "film's_bonds_changed": {"broken": {"Si–C": 1}, "made": {"Si–N": 1}}, "neighbours_Å": "H 2.32, H 2.34, C 2.57, N 2.63, H 2.65, N 2.96, N 3.01, N 3.24", "guest's_Bader_charge_e": 2.02, "cell's_moment_μB": 0, "lowest_empty_level": {"over_the_film's_valence_edge_eV": 0.63, "share_on_the_guest": 0.86}, "atoms_within_3.6_Å_of_the_guest_xyz": "H 0.43 2.20 0.58; H -0.59 -1.62 1.58; C -2.04 1.53 0.31; N -0.44 -0.84 -2.46; H 0.86 1.95 -1.57; C -1.48 -1.37 2.16; N 1.49 -0.07 2.55; Si -0.95 2.55 1.25; N -2.70 -1.15 -0.67; H 2.27 -0.38 1.96; Si -1.62 -2.03 -1.75; N 2.25 -1.40 -1.85; N -0.88 -3.12 -0.56; H 2.12 -2.20 -1.24; C 0.80 1.79 -2.66; H 3.30 0.84 0.39; N -0.80 1.81 2.82; H 2.17 -2.52 0.92; Si -0.71 0.81 -3.28; Si -2.99 -1.41 1.05; Si -1.20 0.12 3.39"}, "cell 3": {"from_its_crystal_eV": 2.39, "charge_correction_in_that_eV": 2.83, "film's_bonds_changed": {"broken": {"Si–H": 1, "N–H": 1}, "made": {"Si–N": 1, "H–H": 1}}, "neighbours_Å": "N 2.19, H 2.32, H 2.37, N 2.57, H 2.62, H 2.83, H 2.91, H 2.95, N 3.17", "guest's_Bader_charge_e": 2.02, "cell's_moment_μB": 0, "lowest_empty_level": {"over_the_film's_valence_edge_eV": 0.88, "share_on_the_guest": 0.69}, "atoms_within_3.6_Å_of_the_guest_xyz": "N -0.65 1.99 -0.64; H -2.01 0.44 1.07; H 1.70 1.66 -0.06; N 0.41 -0.33 -2.52; H -1.16 -1.92 1.34; H -1.79 -1.53 1.21; H 0.13 -2.82 0.05; H 0.51 1.18 2.61; H 1.83 -1.19 1.99; C 0.65 -2.80 -0.91; Si 0.81 2.89 -0.40; H 1.68 -2.45 -0.74; H 1.42 -0.30 -2.71; Si -0.22 -1.99 -2.41; N -1.89 -1.65 -1.95; H -0.40 -0.25 3.22; C -0.39 0.85 3.13; Si -2.02 1.42 2.23; H -3.47 0.30 0.05; Si -1.90 2.53 -1.70"}, "cell 4": {"from_its_crystal_eV": 1.9, "charge_correction_in_that_eV": 2.96, "film's_bonds_changed": "none", "neighbours_Å": "N 2.42, H 2.44, N 2.65, N 2.67, N 2.71, N 2.78, H 2.86, H 2.86", "guest's_Bader_charge_e": 2.09, "cell's_moment_μB": 0, "lowest_empty_level": {"over_the_film's_valence_edge_eV": 0.17, "share_on_the_guest": 0.89}, "atoms_within_3.6_Å_of_the_guest_xyz": "N -2.31 -0.62 -0.39; H 0.13 1.64 1.80; N -0.46 1.75 -1.92; N -0.84 -2.44 0.68; N -1.99 1.82 0.25; N 0.22 -0.68 2.68; H 1.84 -1.39 1.69; H 2.08 -1.96 0.03; Si -2.95 0.48 0.80; Si -0.57 0.86 2.91; H -1.75 2.47 1.00; H 0.28 2.45 -2.04; H -0.29 -3.18 0.25; C 2.47 -1.98 1.05; H 1.14 -0.66 3.12; Si -0.41 -2.35 2.40; Si -2.46 -2.37 -0.07; C -2.35 0.45 2.51; Si -1.98 2.54 -1.31; H -1.31 -1.57 -2.83; H 2.51 -1.76 -1.80; Si -0.61 0.81 -3.42"}}}}, "doubts": ["Some of these results are doubtful; see the notes after them."], "notes_on_the_results": {"doubts": ["At charge +2 in cell 4, the film ends 0.07 eV lower in r²SCAN once the guest is taken out again, and that gain isn't counted.", "At charge +3 in cell 4, the film ends 0.07 eV lower in r²SCAN once the guest is taken out again, and that gain isn't counted."]}, "run_times": ["the guest's starting places, by geometry alone, 4 runs: 13 to 14 s each on 4 vCPUs (AMD EPYC).", "relaxations with a learned potential, and not DFT, 32 runs (141 atoms): 6 to 38 s each on one shared H100.", "relaxations at each charge, in r²SCAN at the searches' cutoff, in our DFT code, 4 runs (141 atoms): 131 to 176 s each on one H200.", "single points in r²SCAN, then r²SCAN+rVV10, then PBEsol, with the search for lower states, in our DFT code, 20 runs (140 to 141 atoms): 51 to 527 s each on 8 vCPUs (AMD EPYC, Intel Xeon).", "single points in HSE06, then DD-PBE0, with the search for lower states, in our DFT code, 4 runs (140 atoms): 12 to 20 s each on one H200.", "relaxations at each charge, in r²SCAN at the searches' cutoff, in our DFT code, 3 runs (141 atoms): 592 to 949 s each on 4 vCPUs (AMD EPYC 9755, Intel Xeon).", "single points in HSE06, then DD-PBE0, with the search for lower states, in our DFT code, 5 runs (141 atoms): 106 to 696 s each on 16 vCPUs (AMD EPYC, Intel Xeon, Intel Xeon 6975P-C).", "relaxations of the film with the guest taken out, in r²SCAN at the searches' cutoff, in our DFT code, 4 runs (140 atoms): 361 to 852 s each on 4 vCPUs (AMD EPYC 9755, Intel Xeon).", "single points in r²SCAN, with the search for lower states, in our DFT code, 4 runs (140 atoms): 58 to 587 s each on 8 vCPUs (AMD EPYC, AMD EPYC 9755).", "single points in HSE06, then DD-PBE0, with the search for lower states, in our DFT code, 11 runs (141 atoms): 16 to 48 s each on one H100.", "the free atom in r²SCAN, in our DFT code (1 atoms): 119 s on 8 vCPUs (AMD EPYC).", "the free atom in r²SCAN+rVV10, in our DFT code (1 atoms): 150 s on 8 vCPUs (AMD EPYC).", "the free atom in PBEsol, in our DFT code (1 atoms): 238 s on 8 vCPUs (AMD EPYC).", "the free atom in HSE06, in our DFT code (1 atoms): 66 s on 8 vCPUs (AMD EPYC).", "the free atom in DD-PBE0, in our DFT code (1 atoms): 116 s on 8 vCPUs (AMD EPYC).", "the guest's own crystal, relaxed in r²SCAN, in our DFT code (1 atoms): 37 s on 8 vCPUs (AMD EPYC).", "the guest's own crystal, relaxed in r²SCAN+rVV10, in our DFT code (1 atoms): 22 s on 8 vCPUs (AMD EPYC).", "the guest's own crystal, relaxed in PBEsol, in our DFT code (1 atoms): 11 s on 8 vCPUs (AMD EPYC)."]}